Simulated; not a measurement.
{"material": "Hf0.5Zr0.5O2 with Sc on 9.38% of the cation sites and V on 9.38% of the cation sites, stress-free", "series": ["Hf0.5Zr0.5O2 with 3 X on cation sites and 3 V on cation sites, in a cell of 32 formula units, stress-free: the element X changes", "Hf0.5Zr0.5O2 with n Sc on cation sites and n V on cation sites, in a cell of 32 formula units, stress-free: the number n changes", "Fluorite oxides with 3 Sc on cation sites and 3 V on cation sites, in a cell of 32 formula units, stress-free: the host changes"], "method": "Plane-wave PAW DFT in our DFT code, with static nuclei, in a neutral periodic cell of 32 formula units, Hf13Zr13Sc3V3O64. Structures were searched with the learned potential PET-MAD, which also proposed the steps, and relaxed on r²SCAN+rVV10's forces at the k-point (¼, ¼, ¼). Values in r²SCAN, PBEsol and LDA are each relaxed again in that functional, on its own lattice, and HSE06's are single points on the r²SCAN+rVV10 structures. Energies, gaps and charges are taken on four k-points that include Γ, after a search for lower electronic states, which also tries spin in the main method, and in the others if the gap is narrow. A gap is between the last filled and the first empty level there, a defect's included. The smooth cutoff is centred at 570 eV, or 510 eV in HSE06. The cell's edges are free and its angles held, but for the monoclinic phase's own. The polar phase's long axis is a, its polar and spacer layers alternate along b, and its polar axis is c. Space groups are those of the pure oxides. Each phase was tested for a plateau by relaxing its atoms further, towards 0.001 eV/Å, and then its cell if they moved, and any fall of over 0.5 meV per formula unit was kept. The cations are in one fixed quasi-random arrangement. Coordinations are Hoppe's effective ones, with their weighted bond lengths. The search for the tetragonal phase leans against forms in which Hf and Zr lose their eighth bond, and of two searches for a sevenfold phase, one that keeps it whole is preferred to one that half collapses. Two cells' levels are lined up by the mean electrostatic potential at their O atoms. There is no vibrational, surface or interface energy.", "known_errors": ["The checks against measurements give mean differences, for r²SCAN+rVV10 unless another method is named. Our marks were set beforehand. A value's is in brackets, and changes between compositions or stresses have to be within 50% of their size, with 80% going the right way.", "The polar phase's lattice constants, against measured ones of HfO2 with Ce, Y or Zr and of ZrO2: 0.6% off on 16 values (mark 1%). This met our marks.", "The HSE06 gap, against a film of Hf0.5Zr0.5O2: 6% too high on 1 value (mark 10%). This met our marks.", "The tetragonal phase's energy over the monoclinic's at 0 K, against the heats of that change in hot HfO2 and ZrO2: 28% too high on 2 values (mark 30%); the change is 98% off. This missed our marks.", "Whether the dopants with which one lab found a high remanent polarisation (Y, La, Sr, Ba, Nd, Sm and Er) favour polar over monoclinic HfO2, at 6.25%, more than those with a low one (Al, Ga, In, Mg, Co and Ni): 42 of 42 pairs go the right way. This met our marks. The order within either group wasn't tested.", "Which way HfO2's phases move with more Y, Sr, Ba, Mg or Ce, against experiment: 5 of 6 go the right way. This met our marks. The wrong one is Mg's.", "Other dopants weren't checked, nor the effects of vacancies or strain.", "VASP's r²SCAN+rVV10 differs by 6% on 23 energies (of 36 meV per formula unit on average).", "In undoped crystals, on 33 energies (of 47 meV per formula unit on average), the differences from the RPA are 6% for r²SCAN+rVV10, 33% for r²SCAN, 13% for PBEsol, 35% for LDA and 50% for HSE06.", "A doped cell's stress-free phases are searched twice, the second time harder. So a lower form may remain.", "Another quasi-random arrangement of the dopants changed 84 energies between phases by 24% on average, and 28 meV per formula unit at most."], "energy_over_the_polar_phase_meV_per_formula_unit": {"monoclinic (P2₁/c)": {"r²SCAN+rVV10": -27.9, "r²SCAN": -41.5, "PBEsol": -42.6, "LDA": -34.2, "HSE06": -51.6, "methods_agree_on_the_sign": "yes"}, "antipolar orthorhombic (Pbca)": {"r²SCAN+rVV10": 10.5, "r²SCAN": 22.0, "PBEsol": 11.0, "LDA": 0.5, "HSE06": 34.5, "methods_agree_on_the_sign": "too close to tell"}, "tetragonal (P4₂/nmc)": {"r²SCAN+rVV10": -19.0, "r²SCAN": -17.0, "PBEsol": -13.0, "LDA": -16.9, "HSE06": -23.3, "methods_agree_on_the_sign": "yes"}, "non-polar orthorhombic (Pbcn)": {"r²SCAN+rVV10": 40.9, "r²SCAN": 9.4, "PBEsol": 41.8, "HSE06": -12.1, "methods_agree_on_the_sign": "no among these, but there is no value in LDA"}}, "lowest_of_these": {"r²SCAN+rVV10": "monoclinic", "r²SCAN": "monoclinic", "PBEsol": "monoclinic", "LDA": "monoclinic", "HSE06": "monoclinic"}, "r²SCAN+rVV10_over_the_polar_phase_in_two_other_quasi_random_arrangements_searched_once_meV_per_formula_unit": ["no polar phase was found", "no polar phase was found"], "changes": {"from": "Hf0.5Zr0.5O2, stress-free", "the monoclinic (P2₁/c) phase's energy over the polar phase's, in meV per formula unit": {"r²SCAN+rVV10": 11.0, "r²SCAN": 14.2, "PBEsol": 13.8, "LDA": 10.0, "HSE06": 14.0, "methods_agree_on_the_sign": "yes"}, "the antipolar orthorhombic (Pbca) phase's energy over the polar phase's, in meV per formula unit": {"r²SCAN+rVV10": 27.3, "r²SCAN": 35.0, "PBEsol": 25.0, "LDA": 16.4, "HSE06": 45.0, "methods_agree_on_the_sign": "yes"}, "the tetragonal (P4₂/nmc) phase's energy over the polar phase's, in meV per formula unit": {"r²SCAN+rVV10": -72.9, "r²SCAN": -73.4, "PBEsol": -63.5, "LDA": -56.1, "HSE06": -77.5, "methods_agree_on_the_sign": "yes"}, "the non-polar orthorhombic (Pbcn) phase's energy over the polar phase's, in meV per formula unit": {"r²SCAN+rVV10": -47.4, "r²SCAN": -37.1, "PBEsol": -43.7, "HSE06": -31.6, "methods_agree_on_the_sign": "yes among these, but there is no value in LDA"}, "the polar phase's gap, in eV": {"r²SCAN+rVV10": -2.66, "r²SCAN": -2.61, "PBEsol": -2.31, "LDA": -2.39, "HSE06": -2.67, "methods_agree_on_the_sign": "yes"}, "the polar phase's last filled and first empty levels, in eV": {"HSE06": [0.11, -2.56]}}, "phases": {"polar orthorhombic (Pca2₁)": {"search": "PET-MAD relaxed 51 starts, of which 51 kept this phase, and r²SCAN+rVV10 refined 3.", "r²SCAN+rVV10": {"a_b_c_A": [5.275, 5.004, 5.05], "volume_per_cation_site_A3": 33.33, "by_element": {"Sc": {"coordination": 6.2, "bond_A": 2.139, "bader_charge_e": 2.13}, "Hf": {"coordination": 6.4, "bond_A": 2.116, "bader_charge_e": 2.72}, "Zr": {"coordination": 6.7, "bond_A": 2.137, "bader_charge_e": 2.69}, "V": {"coordination": 4.4, "bond_A": 1.813, "bader_charge_e": 2.35}, "O": {"coordination": 3.1, "bond_A": 2.079, "bader_charge_e": -1.31}}, "mean_anion_shifts_from_fluorite_A": {"tetragonal_along_a": 0.388, "polar_along_c": 0.241, "antipolar_along_c": 0.28}, "rms_shift_from_the_pure_phase_A": 0.19}, "r²SCAN": {"a_b_c_A": [5.299, 5.017, 5.066]}, "PBEsol": {"a_b_c_A": [5.267, 5.0, 5.044]}, "LDA": {"a_b_c_A": [5.197, 4.958, 4.992]}, "gap_eV": {"r²SCAN+rVV10": 1.92, "r²SCAN": 1.97, "PBEsol": 1.72, "LDA": 1.66, "HSE06": 3.05}}, "monoclinic (P2₁/c)": {"search": "PET-MAD relaxed 51 starts, of which 51 kept this phase, and r²SCAN+rVV10 refined 3.", "r²SCAN+rVV10": {"a_b_c_A": [5.321, 5.086, 5.13], "angles_deg": [90.0, 90.0, 98.6], "volume_per_cation_site_A3": 34.31, "by_element": {"Sc": {"coordination": 6.1, "bond_A": 2.125, "bader_charge_e": 2.12}, "Hf": {"coordination": 6.4, "bond_A": 2.115, "bader_charge_e": 2.72}, "Zr": {"coordination": 6.6, "bond_A": 2.129, "bader_charge_e": 2.68}, "V": {"coordination": 4.5, "bond_A": 1.822, "bader_charge_e": 2.37}, "O": {"coordination": 3.1, "bond_A": 2.076, "bader_charge_e": -1.31}}}, "r²SCAN": {"a_b_c_A": [5.345, 5.104, 5.137], "angles_deg": [90.0, 90.0, 98.7]}, "PBEsol": {"a_b_c_A": [5.304, 5.08, 5.135], "angles_deg": [90.0, 90.0, 99.0]}, "LDA": {"a_b_c_A": [5.23, 5.031, 5.105], "angles_deg": [90.0, 90.0, 99.2]}, "gap_eV": {"r²SCAN+rVV10": 2.2, "r²SCAN": 2.25, "PBEsol": 1.91, "LDA": 1.64, "HSE06": 3.33}, "last_filled_and_first_empty_levels'_shifts_from_the_polar_phase_eV": {"HSE06": [0.05, 0.32]}}, "antipolar orthorhombic (Pbca)": {"search": "PET-MAD relaxed 51 starts, of which 51 kept this phase, and r²SCAN+rVV10 refined 2.", "r²SCAN+rVV10": {"a_b_c_A": [5.203, 4.967, 5.038], "volume_per_cation_site_A3": 32.55, "by_element": {"Sc": {"coordination": 6.7, "bond_A": 2.156, "bader_charge_e": 2.13}, "Hf": {"coordination": 6.8, "bond_A": 2.128, "bader_charge_e": 2.72}, "Zr": {"coordination": 6.7, "bond_A": 2.139, "bader_charge_e": 2.69}, "V": {"coordination": 5.1, "bond_A": 1.896, "bader_charge_e": 2.34}, "O": {"coordination": 3.3, "bond_A": 2.099, "bader_charge_e": -1.31}}}, "r²SCAN": {"a_b_c_A": [5.215, 4.983, 5.054]}, "PBEsol": {"a_b_c_A": [5.197, 4.963, 5.031]}, "LDA": {"a_b_c_A": [5.155, 4.922, 4.984]}, "gap_eV": {"r²SCAN+rVV10": 2.01, "r²SCAN": 1.99, "PBEsol": 1.75, "LDA": 1.76, "HSE06": 3.15}, "last_filled_and_first_empty_levels'_shifts_from_the_polar_phase_eV": {"HSE06": [-0.07, 0.02]}}, "tetragonal (P4₂/nmc)": {"search": "PET-MAD relaxed 51 starts, of which 51 kept this phase, and r²SCAN+rVV10 refined 2.", "r²SCAN+rVV10": {"a_b_c_A": [5.078, 5.195, 5.03], "volume_per_cation_site_A3": 33.17, "by_element": {"Sc": {"coordination": 6.2, "bond_A": 2.14, "bader_charge_e": 2.14}, "Hf": {"coordination": 6.6, "bond_A": 2.132, "bader_charge_e": 2.74}, "Zr": {"coordination": 6.3, "bond_A": 2.131, "bader_charge_e": 2.69}, "V": {"coordination": 4.0, "bond_A": 1.75, "bader_charge_e": 2.33}, "O": {"coordination": 2.9, "bond_A": 2.058, "bader_charge_e": -1.31}}, "rms_shift_from_the_pure_phase_A": 0.25, "share_of_Hf_and_Zr_with_eight_bonds_of_those_that_vacancies_allow": 0.73}, "r²SCAN": {"a_b_c_A": [5.09, 5.221, 5.041]}, "PBEsol": {"a_b_c_A": [5.073, 5.182, 5.025]}, "LDA": {"a_b_c_A": [5.032, 5.117, 4.986]}, "gap_eV": {"r²SCAN+rVV10": 2.52, "r²SCAN": 2.52, "PBEsol": 2.22, "LDA": 2.17, "HSE06": 3.67}, "last_filled_and_first_empty_levels'_shifts_from_the_polar_phase_eV": {"HSE06": [-0.09, 0.53]}}, "non-polar orthorhombic (Pbcn)": {"search": "PET-MAD relaxed 51 starts, of which 51 kept this phase, and r²SCAN+rVV10 refined 2.", "r²SCAN+rVV10": {"a_b_c_A": [5.657, 4.905, 5.155], "volume_per_cation_site_A3": 35.76, "by_element": {"Sc": {"coordination": 5.7, "bond_A": 2.095, "bader_charge_e": 2.14}, "Hf": {"coordination": 5.7, "bond_A": 2.072, "bader_charge_e": 2.73}, "Zr": {"coordination": 5.7, "bond_A": 2.087, "bader_charge_e": 2.7}, "V": {"coordination": 4.8, "bond_A": 1.837, "bader_charge_e": 2.38}, "O": {"coordination": 2.7, "bond_A": 2.038, "bader_charge_e": -1.31}}}, "r²SCAN": {"a_b_c_A": [5.706, 4.898, 5.18]}, "PBEsol": {"a_b_c_A": [5.67, 4.895, 5.153]}, "gap_eV": {"r²SCAN+rVV10": 2.48, "r²SCAN": 2.47, "PBEsol": 2.22, "HSE06": 3.64}, "last_filled_and_first_empty_levels'_shifts_from_the_polar_phase_eV": {"HSE06": [-0.24, 0.35]}}}, "r²SCAN+rVV10_structure_of_the_polar_phase": {"cell_A": [[10.55, 0.0, 0.0], [0.0, 10.008, 0.0], [0.0, 0.0, 10.1]], "fractional_positions": {"Sc": "0.0186 0.0101 0.0014; 0.4865 0.2425 0.2646; 0.5178 0.5042 0.5071", "Hf": "0.0176 0.0078 0.5004; 0.9869 0.2435 0.7495; 0.0089 0.5079 0.4932; 0.9822 0.7521 0.2570; 0.2716 0.2413 0.5006; 0.2599 0.7330 0.4880; 0.4868 0.2408 0.7510; 0.5282 0.5158 0.9889; 0.4894 0.7482 0.2545; 0.7447 0.9993 0.7609; 0.7681 0.2430 0.9953; 0.7658 0.2340 0.5076; 0.7776 0.7415 0.9977", "Zr": "0.9875 0.2431 0.2546; 0.0247 0.5093 0.9995; 0.9827 0.7423 0.7461; 0.2349 0.0127 0.2452; 0.2302 0.0126 0.7544; 0.2678 0.2436 0.9956; 0.2372 0.5117 0.7445; 0.2744 0.7399 0.0002; 0.5184 0.0187 0.0045; 0.5140 0.0055 0.4954; 0.7357 0.0134 0.2479; 0.7350 0.5123 0.7451; 0.7586 0.7292 0.4879", "V": "0.2244 0.4973 0.2600; 0.4582 0.7595 0.7480; 0.7059 0.4840 0.2537", "O": "0.1378 0.1555 0.1275; 0.1169 0.1447 0.3764; 0.1346 0.1463 0.6245; 0.1210 0.1485 0.8738; 0.0630 0.4176 0.1918; 0.1810 0.4092 0.4192; 0.0681 0.4104 0.6734; 0.1889 0.4117 0.9241; 0.1787 0.6150 0.1312; 0.1073 0.6424 0.3719; 0.1344 0.6439 0.6195; 0.1210 0.6497 0.8759; 0.0715 0.9094 0.1768; 0.1800 0.9056 0.4265; 0.0713 0.9092 0.6754; 0.1889 0.9105 0.9295; 0.3849 0.1233 0.1284; 0.3666 0.1013 0.3785; 0.3860 0.1009 0.6282; 0.3698 0.1066 0.8772; 0.3099 0.3779 0.1834; 0.4295 0.3389 0.4340; 0.3192 0.3396 0.6790; 0.4370 0.3452 0.9273; 0.4289 0.6414 0.1018; 0.3423 0.6028 0.3456; 0.3865 0.6154 0.6179; 0.3734 0.6093 0.8642; 0.3237 0.8510 0.1712; 0.4253 0.8345 0.4291; 0.3172 0.8343 0.6811; 0.4358 0.8440 0.9018; 0.6383 0.1503 0.1248; 0.6171 0.1428 0.3802; 0.6379 0.1196 0.6297; 0.6187 0.1469 0.8760; 0.5659 0.4139 0.1825; 0.6847 0.4015 0.4116; 0.5760 0.3951 0.6726; 0.6871 0.4091 0.9249; 0.6774 0.6173 0.1270; 0.6070 0.6316 0.3654; 0.6409 0.6304 0.6140; 0.6201 0.6523 0.8692; 0.5682 0.9111 0.1748; 0.6718 0.8995 0.4209; 0.5591 0.8757 0.6833; 0.6818 0.9126 0.9356; 0.8844 0.1219 0.1274; 0.8654 0.1040 0.3787; 0.8884 0.1037 0.6268; 0.8655 0.1126 0.8729; 0.8111 0.3722 0.1815; 0.9303 0.3352 0.4349; 0.8192 0.3377 0.6786; 0.9379 0.3412 0.9330; 0.9283 0.6449 0.1024; 0.8556 0.5992 0.3564; 0.8857 0.6046 0.6157; 0.8711 0.6040 0.8688; 0.8173 0.8484 0.1773; 0.9268 0.8419 0.4324; 0.8124 0.8370 0.6727; 0.9267 0.8535 0.9118"}}, "notes_on_the_results": {"doubts": ["In LDA, the Pbcn phase relaxed to a structure nearer to the polar phase. It ended 0.16 Å rms from the pure polar phase, with 0 atoms over 0.7 Å from its sites, and 9% of the way to the monoclinic phase."]}, "run_times": ["one phase's search with PET-MAD, and its r²SCAN+rVV10 relaxations in our DFT code, 20 runs (96 atoms): 141 to 930 s each on 8 vCPUs (AMD EPYC, AMD EPYC 9755, Intel Xeon, Intel Xeon Platinum 8488C).", "tighter r²SCAN+rVV10 relaxations of the phases in our DFT code, 13 runs (96 atoms): 58 to 117 s each on 8 vCPUs (AMD EPYC 9755, Intel Xeon 6975P-C).", "r²SCAN+rVV10 single points in our DFT code, with a search for lower electronic states and Bader charges (96 atoms): 2,334 s on 8 vCPUs (AMD EPYC 9755).", "the phases, bands and saddle relaxed again in r²SCAN, in our DFT code, with steps from PET-MAD (96 atoms): 1,898 s on 8 vCPUs (AMD EPYC 9755).", "tighter r²SCAN relaxations of the phases in our DFT code (96 atoms): 408 s on 8 vCPUs (AMD EPYC 9755).", "r²SCAN single points in our DFT code, with a search for lower electronic states (96 atoms): 922 s on 8 vCPUs (AMD EPYC 9755).", "the phases, bands and saddle relaxed again in PBEsol, in our DFT code, with steps from PET-MAD (96 atoms): 1,419 s on 8 vCPUs (AMD EPYC 9755).", "tighter PBEsol relaxations of the phases in our DFT code (96 atoms): 244 s on 8 vCPUs (AMD EPYC 9755).", "PBEsol single points in our DFT code, with a search for lower electronic states (96 atoms): 276 s on 8 vCPUs (AMD EPYC 9755).", "the phases, bands and saddle relaxed again in LDA, in our DFT code, with steps from PET-MAD (96 atoms): 2,021 s on 8 vCPUs (AMD EPYC 9755).", "tighter LDA relaxations of the phases in our DFT code (96 atoms): 271 s on 8 vCPUs (AMD EPYC 9755).", "LDA single points in our DFT code, with a search for lower electronic states (96 atoms): 248 s on 8 vCPUs (AMD EPYC 9755).", "HSE06 single points in our DFT code, with a search for lower electronic states (96 atoms): 70 s on one H100."]}